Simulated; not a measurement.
{"material": "amorphous Si₅₄Al₃₃Ca₁₃ oxide", "nominal_atomic_percent": {"Al": 12.2, "Ca": 4.81, "O": 63.03, "Si": 19.96}, "how_its_cells_were_made": "The learned potential PET-MAD-S 1.6 cooled 6 melts of about 99 atoms (starting temperature 3800 to 4100 K) at 85 to 90 K/ps, with its pressure corrected to DFT's, to 45% of their starting temperature, and then to 300 K in a few ps. VASP, in r²SCAN+rVV10 without spin, then relaxed each glass's atoms and volume at 0 K. Springs kept the hot anions from pairing. So fast a quench leaves more disorder than a real glass has, and the composition may really crystallise or unmix.", "cell": "Number 6 of 6. One cell's values scatter about the glass's.", "atoms_in_the_cell": {"Al": 12, "Ca": 5, "O": 63, "Si": 20}, "structure": {"method": "A learned potential's quench, last relaxed in r²SCAN+rVV10 by our DFT code.", "cubic_cell_side_angstrom": 11.174, "positions_angstrom": {"Al": [[8.1, 3.36, 8.49], [9.69, 0.92, 10.04], [10.75, 3.43, 8.4], [9.85, 1.94, 3.33], [0.11, 6.05, 1.84], [8.31, 10.46, 7.32], [9.85, 8.09, 7.91], [0.84, 4.75, 4.98], [4.67, 5.11, 5.35], [7.21, 9.15, 3.58], [2.77, 10.83, 5.27], [7.88, 8.03, 10.5]], "Ca": [[5.11, 5.6, 2.09], [6.35, 7.57, 7.47], [2.01, 8.24, 0.84], [10.44, 10.27, 4.75], [3.49, 2.8, 3.68]], "O": [[1.8, 0.15, 1.52], [6.32, 0.84, 9.9], [10.89, 1.67, 1.98], [5.28, 4.64, 10.99], [6.84, 2.98, 7.39], [3.38, 0.58, 3.78], [4.39, 8.71, 0.17], [8.52, 0.57, 0.13], [9.36, 4.36, 7.66], [4.28, 6.4, 6.45], [1.77, 5.57, 6.18], [9.49, 2.34, 9.05], [6.95, 9.54, 10.61], [3.53, 5.1, 4.01], [10.7, 10.21, 1.65], [1.1, 5.63, 3.35], [8.36, 0.59, 6.18], [7.02, 7.87, 4.76], [5.05, 0.02, 0.92], [9.12, 8.31, 0.51], [0.07, 8.28, 8.93], [0.32, 4.3, 9.65], [3.2, 6.85, 2.12], [2.43, 8.77, 9.78], [7.94, 5.78, 6.02], [4.2, 2.12, 10.66], [4.17, 9.93, 5.81], [0.07, 0.61, 10.71], [10.23, 6.74, 6.9], [9.6, 9.44, 6.78], [6.08, 9.05, 2.28], [9.94, 5.08, 1.52], [11.1, 7.77, 2.14], [2.75, 4.25, 10.57], [6.94, 6.62, 10.93], [1.79, 0.75, 6.14], [8.6, 10.97, 9.0], [2.16, 8.03, 7.22], [8.92, 9.07, 3.14], [8.34, 5.99, 3.32], [8.32, 7.91, 8.78], [6.64, 9.84, 7.09], [1.11, 6.06, 0.4], [10.32, 4.74, 5.22], [10.78, 1.43, 4.8], [4.74, 3.43, 5.78], [7.31, 4.6, 1.37], [6.58, 10.64, 4.63], [3.49, 9.58, 2.3], [1.58, 10.13, 4.05], [8.87, 3.35, 3.18], [6.01, 5.49, 4.3], [2.62, 7.47, 4.68], [5.34, 0.95, 6.53], [7.62, 4.23, 9.86], [3.98, 3.61, 1.71], [4.83, 8.3, 8.72], [0.39, 2.7, 7.11], [8.67, 0.62, 3.55], [1.93, 6.31, 9.14], [4.04, 10.77, 9.71], [1.52, 3.12, 4.79], [6.76, 2.15, 4.8]], "Si": [[9.87, 8.81, 1.81], [2.7, 6.87, 6.22], [1.49, 5.2, 10.25], [7.38, 6.3, 4.57], [7.66, 0.81, 4.76], [4.03, 3.6, 0.12], [0.21, 0.42, 1.13], [5.6, 10.58, 6.09], [0.82, 1.98, 5.75], [6.88, 5.02, 10.99], [4.05, 9.13, 9.77], [4.86, 0.67, 10.59], [2.61, 6.36, 3.5], [7.51, 10.98, 10.31], [5.94, 2.43, 6.21], [4.88, 9.65, 1.41], [8.65, 4.68, 2.35], [2.51, 10.75, 2.85], [1.58, 7.83, 8.73], [9.51, 5.43, 6.42]]}}, "density": {"method": "The volume that VASP's r²SCAN+rVV10 gave after the learned potential's quench.", "known_error": "It was 4% from the measured density (root mean square) in 45 oxide glasses and dense films.", "g_per_cm3": 2.49}, "thermal_conductivity": {"method": "Calculated by the harmonic theory of Allen and Feldman, in r²SCAN+rVV10 without spin, by our plane-wave PAW DFT code. That relaxed the cell's atoms again at its volume, to 0.003 eV/Å, and found its force constants by perturbation theory, at 500 eV and Γ. They were interpolated to 4×4×4 wavevectors, with the long-ranged forces of the Born charges. A mode's diffusivity sums its couplings to the others by the heat flux, and we gave that sum's delta function a Gaussian's standard deviation of 1.4 meV, which is four spacings of the lower half of the modes. The modes have Bose–Einstein statistics, and the structure is frozen at every temperature. Anharmonicity, the long free paths of sound waves, any electrons' heat and a film's interfaces are left out.", "known_error": "It usually reads low, and it failed its check on films. For about 55 bulk oxide glasses at room temperature, it gave a median 0.8 of the measured value, and 0.65 to 1.1 for eight in ten. About a quarter of those were measured as diffusivities, which we multiplied by our own heat capacities. For 19 oxide and nitride films the median was 0.8 too, but that range was 0.5 to 1.6, and it predicted the changes between one laboratory's films no better than assuming none. In–Zn and In–Ga–Zn oxides read 0.45 to 0.75, and no oxide of Hf or Zr could be checked. Other temperatures are nearly unchecked, and the cold values can be much lower still, as Si₃N₄'s was at 100 K.", "at_300_k_w_per_m_k": 0.932, "along_x_y_and_z_at_300_k_w_per_m_k": [0.977, 0.924, 0.896], "by_temperature_w_per_m_k": {"100 K": 0.472, "150 K": 0.654, "200 K": 0.779, "250 K": 0.867, "300 K": 0.932, "400 K": 1.02, "500 K": 1.07, "600 K": 1.11}}, "dielectric_response": {"method": "Perturbation theory in r²SCAN+rVV10 by our DFT code, on a shifted 2×2×2 mesh, with the ions' part from the harmonic modes at Γ. One soft mode can dominate that part in a cell.", "known_error": "These weren't themselves checked against measurements. In 356 oxide cells both constants were a median 2% above those of a method in VASP, whose static constant erred by about 25% against measured oxides. That one was 1.6 to 1.8 times too high for five of nine films with much La or Zr, and only 0.4 to 0.6 of the four highest measured constants, those of Nb₂O₅, SrTa₂O₆, LaLuO₃ and a bismuth borate.", "electronic_dielectric_constant": 2.37, "static_dielectric_constant": 5.6, "mean_born_charges_e": {"Al": 2.65, "Ca": 2.33, "O": -1.67, "Si": 3.09}}, "run_times": ["r²SCAN+rVV10 relaxation, perturbation theory with a field and Allen–Feldman sums in our DFT code (100 atoms): 386 s on 16 vCPUs (AMD EPYC)."]}